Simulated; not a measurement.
{"formula": "Sc3Rh5Si2", "space_group": "P4/mbm", "property": "orbital make-up of the electronic states", "method": {"name": "r²SCAN, with Löwdin's projections of the states", "program": "our DFT code", "known_error": "In our tests on 61 crystals, our DFT code and VASP agreed within 0.05 eV on a centre and 1 point on a share nine times in ten, but another choice of orbitals often changes a share by 10 to 60% of itself, and typically moves a centre by 0.1 eV, or by 0.3 for an early metal's d and 0.7 for a metal's p."}, "notes": ["Our DFT code projects the states on free atoms' orbitals, made orthogonal by Löwdin's method, and our own script averages over energy, so counts and shares are approximate.", "A shell's centre is the mean energy of the middle 80% of its filled states, over all its element's atoms, and its marks are the means around their 10% and 90% points. Its count includes its share of the bonds, so a formally empty shell has one too.", "Energies are from the Fermi level, and states are counted down to −12 eV, or −17 for Sc 3d and Si 3p. A shell may have gaps between its marks, so its centre is a mean and needn't be a level. Weight in a distant band can pull a mark far out, and the centre too.", "Densities of states are of both spins, and are converged to about 5%, except beside narrow peaks and in dips. Those at the Fermi level are averaged over about 0.1 eV, so beside a steep edge they take in its tail.", "The rest of the states lies in shells that aren't named, such as most elements' outer s, or in no orbital, as between the atoms. Most metals' empty p shells aren't projected on, so their neighbours' counts and shares take in part of that weight.", "The d shell of Sc is wide enough to take in part of the neighbours' states, so its weight in the filled states and at the Fermi level can be too high."], "structure": {"cell": {"a": 9.541, "c": 3.423}, "sites": [["Sc", "2a", 0, 0, 0], ["Sc", "4g", 0.1723, 0.6723, 0], ["Rh", "2c", 0, 0.5, 0.5], ["Rh", "8j", 0.071, 0.214, 0.5], ["Si", "4g", 0.3738, 0.8738, 0]], "relaxed_in": "r²SCAN", "starting_structure": "a calculated one from the Alexandria database"}, "values": {"filled_shells": {"Sc 3d": {"electrons_per_atom": 1.7, "centre_eV": -2.43, "lower_mark_eV": -5.1, "upper_mark_eV": -0.5}, "Rh 4d": {"electrons_per_atom": 8.4, "centre_eV": -3.07, "lower_mark_eV": -5.2, "upper_mark_eV": -1.5}, "Si 3p": {"electrons_per_atom": 2.7, "centre_eV": -4.67, "lower_mark_eV": -6.3, "upper_mark_eV": -1.3}}, "states_at_the_fermi_level_per_eV_per_atom": 0.26, "mean_states_per_eV_per_atom_in_ranges_from_the_fermi_level": {"−1.5 to 0 eV": 0.49, "−0.3 to 0 eV": 0.3, "0 to 0.3 eV": 0.31, "0 to 1.5 eV": 0.71}, "shares_at_the_fermi_level_percent": {"Rh 4d": 36, "Sc 3d": 30, "Si 3p": 9, "the rest": 24}, "states_at_the_fermi_level_per_eV_per_atom_of_its_element": {"Sc 3d": 0.26, "Rh 4d": 0.19, "Si 3p": 0.12}}, "ground_state": {"method": "r²SCAN", "program": "our DFT code", "energy_above_hull_meV_per_atom": 3, "magnetic_order": "none"}, "notes_on_the_results": {"notes": ["Within 1.5 eV of the Fermi level the density of states, per eV and atom and averaged over about 0.1 eV, is highest (1.24) at +1.05 eV. Within 1.5 eV of the Fermi level it is lowest (0.26) at the Fermi level."]}, "run_times": {"this_property": ["Our DFT code, r²SCAN single point with density of states (20 atoms, 160 k-points, 931-point k-mesh for the density of states): 42 s on 16 vCPUs (AMD EPYC)."]}}